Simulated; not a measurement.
{"formula": "Na2TiSi4O11", "space_group": "I4/m", "property": "band gap", "method": {"name": "HSE06, without phonons or spin–orbit coupling, but for the values that name the coupling", "program": "dft"}, "notes": ["Coordinates of k are in the reciprocal axes of the conventional cell."], "structure": {"cell": {"a": 10.745, "c": 7.806}, "sites": [["Na", "8h", 0.1286, 0.1835, 0], ["Ti", "4e", 0, 0, 0.2564], ["Si", "16i", 0.012, 0.6914, 0.3078], ["O", "2a", 0, 0, 0], ["O", "2b", 0, 0, 0.5], ["O", "8h", 0.1968, 0.5444, 0], ["O", "16i", 0.0511, 0.8225, 0.2315], ["O", "16i", 0.0973, 0.3683, 0.1876]], "relaxed_in": "r²SCAN", "starting_structure": "a measured one from the Crystallography Open Database"}, "values": {"band_gap_eV": 4.47, "gap_type": "direct", "valence_top_at": "zone-boundary point k = (0.5, 0.5, 0)", "conduction_bottom_at": "zone-boundary point k = (0.5, 0.5, 0)", "least_direct_gap_eV": 4.47, "band_gap_with_spin_orbit_eV": 4.46}, "ground_state": {"method": "r²SCAN", "program": "dft", "energy_above_hull_meV_per_atom": 11, "band_gap_eV": 3.26, "magnetic_order": "none"}, "notes_on_the_results": {"notes": ["The conduction bands are as low at the zone-boundary point k = (1, 0, 0), to within 0.01 eV.", "The gap with spin–orbit coupling is HSE06's, less the 0.01 eV that the coupling takes from the gap in r²SCAN on this structure."], "on_the_method": {"known_error": "In our tests on 35 oxides of early transition metals to which it gave over 4 eV, HSE06's gap was always wider than the measured one, mostly an edge of absorption, by 1.0 eV on average."}}, "run_times": {"this_property": ["HSE06 single point with band energies (36 atoms, 3×3×3 k-mesh, bands at 5 k-points): 46 s on 16 vCPUs (AMD EPYC).", "r²SCAN+SOC single point with band energies (36 atoms, 3×3×3 k-mesh, with a search for the band edges over many further k-points): 25 s on 16 vCPUs (AMD EPYC).", "Together these used 19 vCPU-minutes.", "Of these, the runs added for a study of the band edges with spin–orbit coupling (methods run: r²SCAN+SOC) used 6.7 vCPU-minutes.", "A calculation may also rest on runs that weren't added for it."]}}